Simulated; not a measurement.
{"formula": "Mn2Pd6Au", "space_group": "Fmmm", "property": "orbital make-up of the electronic states", "method": {"name": "r²SCAN, with Löwdin's projections of the states", "program": "our DFT code", "known_error": "In our tests on 61 crystals, our DFT code and VASP agreed within 0.05 eV on a centre and 1 point on a share nine times in ten, but another choice of orbitals often changes a share by 10 to 60% of itself, and typically moves a centre by 0.1 eV, or by 0.3 for an early metal's d and 0.7 for a metal's p."}, "notes": ["Our DFT code projects the states on free atoms' orbitals, made orthogonal by Löwdin's method, and our own script averages over energy, so counts and shares are approximate.", "A shell's centre is the mean energy of the middle 80% of its filled states, over all its element's atoms, and its marks are the means around their 10% and 90% points. Its count includes its share of the bonds, so a formally empty shell has one too.", "Energies are from the Fermi level, and states are counted down to −12 eV. A shell may have gaps between its marks, so its centre is a mean and needn't be a level. Weight in a distant band can pull a mark far out, and the centre too.", "Densities of states are of both spins, and are converged to about 5%, except beside narrow peaks and in dips. Those at the Fermi level are averaged over about 0.1 eV, so beside a steep edge they take in its tail.", "The rest of the states lies in shells that aren't named, such as most elements' outer s, or in no orbital, as between the atoms. Most metals' empty p shells aren't projected on, so their neighbours' counts and shares take in part of that weight.", "These states are calculated without spin–orbit coupling, which would split Au 5d.", "The remaining notes are on the crystal's structure and ground state.", "r²SCAN can give a metal moments that are too large, or that the real one lacks, and can choose the wrong order."], "values": {"filled_shells": {"Mn 3d": {"electrons_per_atom": 5.4, "centre_eV": -3.08, "lower_mark_eV": -4.8, "upper_mark_eV": -1.2}, "Pd 4d": {"electrons_per_atom": 9.4, "centre_eV": -2.51, "lower_mark_eV": -4.6, "upper_mark_eV": -0.7}, "Au 5d": {"electrons_per_atom": 9.7, "centre_eV": -4.63, "lower_mark_eV": -5.7, "upper_mark_eV": -1.8}}, "states_at_the_fermi_level_per_eV_per_atom": 0.51, "mean_states_per_eV_per_atom_in_ranges_from_the_fermi_level": {"−1.5 to 0 eV": 1.42, "−0.3 to 0 eV": 0.68, "0 to 0.3 eV": 0.37, "0 to 1.5 eV": 0.3}, "shares_at_the_fermi_level_percent": {"Pd 4d": 66, "Mn 3d": 6, "Au 5d": 4, "the rest": 24}, "states_at_the_fermi_level_per_eV_per_atom_of_its_element": {"Mn 3d": 0.14, "Pd 4d": 0.51, "Au 5d": 0.16}}, "structure": {"cell": {"a": 4.012, "b": 11.347, "c": 11.969}, "sites": [["Mn", "8i", 0, 0, 0.3363], ["Pd", "8h", 0, 0.3328, 0], ["Pd", "16m", 0, 0.1622, 0.1702], ["Au", "4a", 0, 0, 0]], "relaxed_in": "r²SCAN", "starting_structure": "a calculated one from the Alexandria database"}, "ground_state": {"method": "r²SCAN", "program": "our DFT code", "energy_above_hull_meV_per_atom": 14, "magnetic_order": "antiferromagnetic"}, "notes_on_the_results": {"notes": ["Within 1.5 eV of the Fermi level the density of states, per eV and atom and averaged over about 0.1 eV, is highest (2.12) at −1.20 eV. Within 1.5 eV of the Fermi level it is lowest (0.24) at +1.05 eV."]}, "run_times": {"this_property": ["Our DFT code, r²SCAN single point with density of states (9 atoms, 10×10×10 k-mesh, 18×18×18 k-mesh for the density of states, spin-polarised): 4.5 min on 16 vCPUs (AMD EPYC)."]}}